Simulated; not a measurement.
{"material": "amorphous SiO₂/largely crystalline HfO₂ with an oxide layer of 75% Mo and 25% Sc", "family": "dipole layers between amorphous silica and largely crystalline hafnia", "design": {"dopant": "Sc", "codopant": "Mo", "share": 75}, "added_cations_1e14_per_cm2": {"Mo": 5.44, "Sc": 1.81}, "method": "Learned potentials made this structure. NEP89 quenched the two films, and PET-MAD relaxed them, and then, with every mass set to 25 u, melted the middle of the stack at 5000 K, held it at 3200 K for 4.5 ps, cooled it to 1400 K in 9 ps and then to 100 K, and relaxed it. r²SCAN at 500 eV (PAW, Γ point, dipole correction) then relaxed it for up to 12 steps, towards 0.12 eV/Å. Atoms tagged 0 stayed where the potentials put them, and those tagged 2 moved as one body. The undoped stacks' and crystalline oxides' values were calculated beforehand in the DFT code, with the same PAW files. A threshold shift is the vacuum step of a blank, which is the same stack with a layer of HfO₂, less this stack's.", "check_against_measurements": "This method missed its check: for six elements, differences between mean shifts were 0.32 V off, where 0.25 was allowed and predicting no change gives 0.44. That supports a large change's direction, and not its size. The other quantities are unchecked. No measured shift was compared for Mo. Measured with Sc alone, in other stacks: −0.05 V for a whole film of its oxide, with fixed charge taken out (Adachi et al., ECS Transactions 11(4), 157, 2007).", "limits": "There is no silicon channel, gate metal or fixed charge, and the layer was put at the interface by hand. The potentials have no explicit long-range electrostatics. PET-MAD's energies favour large dipoles more than r²SCAN's do, so it probably exaggerates differences between layers. The slab's free faces can set its gap. The melt's height is fixed by an assumed volume for each oxide, which the added thickness mostly repeats.", "note": "This is one small glass. Its step scatters from glass to glass by 0.6 to 1.2 V, depending on the layer, so only the mean of many is a prediction. A state's shares are as the DFT code divides it among the atoms, and another division would give other shares.", "zero_of_the_shifts": "The blank only adds HfO₂ to HfO₂, which should shift nothing, yet its vacuum step lies 0.26 ± 0.05 V from that of the stack with no layer, for an unknown cause. So the zero of these shifts is unsure by about that much, and those from the blank were mostly more negative than the measured ones. This layer's mean shift is negative from the blank and positive from the stack with no layer, so the calculation doesn't show which way it moves a threshold.", "threshold_shift_of_all_cells_V": {"mean": -0.142, "standard_error": 0.07, "cells": 127, "mean_from_the_stack_with_no_layer": 0.121}, "r2SCAN": {"vacuum_step_hafnia_less_silica_eV": -1.508, "slab_gap_eV": 2.959, "highest_filled_state_shares": {"O": 0.95, "Si": 0.0, "Hf": 0.04, "Sc": 0.0, "Mo": 0.0}, "lowest_empty_state_shares": {"O": 0.37, "Si": 0.0, "Hf": 0.06, "Sc": 0.01, "Mo": 0.57}, "threshold_shift_V": -0.491, "largest_force_left_eV_per_angstrom": 0.111, "dopants": {"Mo": {"effective_coordination_number": 3.87, "oxygen_bond_angstrom": 1.781, "share_of_its_oxygens_on_Si": 0.04, "share_of_its_oxygens_on_Hf": 0.48}, "Sc": {"effective_coordination_number": 5.44, "oxygen_bond_angstrom": 2.114, "share_of_its_oxygens_on_Si": 0.08, "share_of_its_oxygens_on_Hf": 0.58}}, "Si_O_Si_bridges": 47, "oxygens_on_one_Si": 2, "O_O_bonds": 0}, "HSE06_on_that_structure": {"vacuum_step_hafnia_less_silica_eV": -1.607, "slab_gap_eV": 4.06}, "structure_from_the_learned_potentials": {"cell_angstrom": [10.5, 10.5, 30.0], "elements": "O O O O Si O O Si O O O Si O O Si O O Si O O O O O O O O O O Si O Si O Si O O Si O Si O O O O Si O Si O O Si O O Si Si Si O O Si O O O O O Si Si O Si Si O Si Si Si O O O O O O O O O O O Hf Hf O Hf Hf O O O O O O O O O O O O O Hf O Hf O Hf O O O Hf O O O O Hf O O O O O Hf O Hf O Hf Hf Hf Hf Hf Hf Hf Hf O O O Hf Hf O O Hf O O O Hf O Hf Sc O O O Mo O O O O O Mo O O O O Mo O O Mo Mo O O O O Sc Mo O O O", "tags": "10111101010011110011001101001001100010001001010101010111000000010100100111211111222121211122212122222212121112221111221211211111212212222222111211111111111111111111111111111", "positions_angstrom": [[1.078, 2.034, 9.579], [8.316, 8.392, 5.272], [4.991, 4.233, 11.438], [1.756, 0.721, 11.72], [1.429, 2.228, 11.147], [8.793, 4.79, 12.048], [6.318, 6.711, 5.094], [4.043, 3.546, 10.305], [1.421, 1.264, 5.347], [6.548, 0.729, 9.993], [6.534, 1.057, 5.772], [5.37, 5.598, 5.785], [4.401, 9.694, 10.154], [4.073, 4.767, 9.217], [8.775, 9.016, 11.334], [0.121, 2.844, 11.879], [9.181, 1.003, 5.414], [1.27, 0.757, 8.644], [7.84, 10.15, 12.01], [8.031, 2.26, 11.623], [0.269, 9.429, 5.548], [5.67, 9.144, 5.58], [8.583, 7.547, 12.017], [3.446, 7.431, 9.046], [2.613, 5.385, 7.388], [6.808, 6.01, 10.819], [7.86, 4.992, 7.95], [8.038, 2.604, 7.13], [5.479, 5.782, 11.735], [3.978, 0.631, 5.548], [2.709, 4.539, 6.004], [9.246, 6.199, 9.868], [3.745, 8.206, 10.472], [3.137, 3.019, 6.301], [5.168, 0.045, 7.846], [8.206, 8.943, 8.172], [1.273, 9.9, 9.478], [0.126, 0.5, 5.931], [1.202, 4.577, 5.412], [2.591, 0.856, 7.717], [2.659, 3.274, 11.149], [9.595, 8.329, 7.594], [6.825, 8.054, 5.855], [4.536, 7.08, 11.345], [2.78, 1.459, 6.216], [4.394, 2.04, 9.67], [8.992, 4.563, 5.61], [8.355, 6.148, 11.232], [10.44, 6.802, 5.62], [5.667, 1.24, 12.372], [10.389, 5.257, 6.092], [1.323, 9.76, 11.098], [3.793, 6.082, 8.229], [10.33, 9.397, 11.579], [9.288, 3.628, 9.734], [7.053, 0.977, 11.505], [3.939, 5.173, 5.116], [8.042, 10.459, 7.607], [7.034, 8.044, 7.484], [0.086, 0.824, 7.543], [4.993, 6.322, 7.186], [9.786, 8.22, 5.978], [7.77, 4.099, 6.6], [8.308, 8.927, 9.775], [9.235, 4.966, 8.819], [5.048, 0.521, 9.4], [6.305, 4.276, 5.942], [5.329, 0.082, 6.223], [9.179, 3.362, 11.337], [7.97, 1.132, 6.495], [10.423, 5.112, 7.727], [2.401, 8.577, 11.337], [2.008, 3.542, 20.962], [4.056, 3.259, 17.419], [5.837, 7.096, 24.852], [10.024, 7.056, 21.249], [4.707, 3.579, 21.234], [7.275, 3.567, 21.054], [4.625, 5.327, 19.34], [2.007, 0.158, 20.908], [8.6, 1.845, 23.09], [1.88, 8.842, 24.479], [4.466, 0.093, 23.379], [6.708, 7.004, 15.661], [9.714, 3.595, 23.379], [6.105, 5.372, 20.797], [5.878, 5.34, 22.896], [2.016, 5.041, 18.86], [6.498, 4.151, 16.74], [4.749, 7.117, 21.214], [8.279, 7.091, 24.905], [3.027, 0.092, 24.903], [3.351, 5.343, 23.091], [1.6, 3.609, 16.506], [0.586, 7.095, 24.851], [10.104, 5.421, 19.278], [5.837, 3.592, 24.854], [0.63, 8.841, 22.894], [3.028, 3.592, 24.907], [1.879, 5.342, 24.478], [8.279, 0.092, 24.903], [7.132, 8.842, 24.48], [7.552, 8.817, 19.268], [1.88, 1.84, 24.479], [9.986, 3.659, 21.216], [0.628, 5.343, 22.892], [7.538, 5.364, 19.323], [0.954, 8.832, 20.755], [2.073, 6.981, 20.84], [3.35, 1.844, 23.09], [8.602, 8.842, 23.09], [8.599, 5.344, 23.089], [8.672, 7.124, 19.633], [8.687, 5.536, 14.937], [9.561, 3.83, 17.514], [9.804, 1.821, 19.408], [8.278, 3.594, 24.906], [5.878, 1.834, 22.897], [3.571, 7.19, 19.436], [0.627, 1.834, 22.895], [2.606, 1.842, 16.732], [4.786, 0.117, 21.231], [7.13, 1.841, 24.481], [6.133, 8.895, 20.768], [3.467, 3.58, 19.534], [0.908, 5.325, 20.82], [0.842, 1.803, 20.735], [8.751, 3.702, 19.552], [4.465, 3.594, 23.383], [6.13, 1.889, 20.844], [3.028, 7.092, 24.904], [5.878, 8.84, 22.896], [9.313, 0.657, 14.612], [9.716, 0.094, 23.377], [7.131, 5.342, 24.481], [3.35, 8.843, 23.089], [0.587, 3.594, 24.848], [4.466, 7.094, 23.38], [5.838, 0.094, 24.852], [0.587, 0.093, 24.851], [7.317, 0.268, 20.76], [8.86, 10.433, 19.46], [10.014, 0.028, 21.218], [9.716, 7.093, 23.377], [3.494, 0.012, 19.517], [10.062, 8.792, 19.32], [0.904, 0.94, 16.189], [2.214, 1.926, 18.88], [2.728, 8.822, 16.611], [5.939, 1.414, 16.549], [6.437, 2.882, 14.387], [0.44, 6.108, 16.485], [4.833, 1.91, 19.268], [8.703, 7.01, 17.542], [5.881, 2.747, 17.584], [3.785, 1.625, 14.973], [3.344, 7.293, 17.326], [7.233, 2.369, 18.83], [3.338, 10.463, 17.32], [8.432, 7.072, 15.822], [9.18, 8.609, 15.197], [8.939, 0.087, 17.323], [9.966, 10.32, 15.908], [5.458, 1.398, 14.23], [6.208, 10.45, 14.628], [3.335, 8.864, 15.047], [5.834, 5.767, 13.295], [7.241, 7.118, 21.092], [6.744, 4.919, 14.742], [0.594, 4.746, 17.473], [4.793, 8.822, 19.292], [2.283, 8.842, 19.181], [0.952, 8.903, 16.399]]}, "structure_after_r2SCAN": {"cell_angstrom": [10.5, 10.5, 30.0], "elements": "O O O O Si O O Si O O O Si O O Si O O Si O O O O O O O O O O Si O Si O Si O O Si O Si O O O O Si O Si O O Si O O Si Si Si O O Si O O O O O Si Si O Si Si O Si Si Si O O O O O O O O O O O Hf Hf O Hf Hf O O O O O O O O O O O O O Hf O Hf O Hf O O O Hf O O O O Hf O O O O O Hf O Hf O Hf Hf Hf Hf Hf Hf Hf Hf O O O Hf Hf O O Hf O O O Hf O Hf Sc O O O Mo O O O O O Mo O O O O Mo O O Mo Mo O O O O Sc Mo O O O", "tags": "10111101010011110011001101001001100010001001010101010111000000010100100111211111222121211122212122222212121112221111221211211111212212222222111211111111111111111111111111111", "positions_angstrom": [[1.09, 2.026, 9.596], [8.316, 8.392, 5.272], [5.024, 4.289, 11.463], [1.759, 0.715, 11.727], [1.476, 2.231, 11.155], [8.768, 4.79, 12.073], [6.318, 6.711, 5.094], [4.1, 3.566, 10.323], [1.421, 1.264, 5.347], [6.581, 0.702, 10.014], [6.534, 1.057, 5.772], [5.37, 5.598, 5.785], [4.435, 9.702, 10.161], [4.09, 4.769, 9.219], [8.81, 8.988, 11.326], [0.204, 2.924, 11.887], [9.181, 1.003, 5.414], [1.27, 0.757, 8.644], [7.895, 10.126, 12.016], [8.18, 2.2, 11.566], [0.269, 9.429, 5.548], [5.67, 9.144, 5.58], [8.593, 7.524, 12.016], [3.472, 7.423, 9.072], [2.613, 5.385, 7.388], [6.847, 6.005, 10.702], [7.86, 4.992, 7.95], [8.038, 2.604, 7.13], [5.581, 5.818, 11.724], [3.978, 0.631, 5.548], [2.709, 4.539, 6.004], [9.3, 6.194, 9.872], [3.794, 8.211, 10.486], [3.137, 3.019, 6.301], [5.168, 0.045, 7.846], [8.206, 8.943, 8.172], [1.29, 9.9, 9.478], [0.126, 0.5, 5.931], [1.202, 4.577, 5.412], [2.591, 0.856, 7.717], [2.725, 3.248, 11.159], [9.595, 8.329, 7.594], [6.825, 8.054, 5.855], [4.618, 7.114, 11.372], [2.78, 1.459, 6.216], [4.467, 2.058, 9.684], [8.992, 4.563, 5.61], [8.369, 6.147, 11.198], [10.44, 6.802, 5.62], [5.88, 1.361, 12.464], [10.389, 5.257, 6.092], [1.354, 9.75, 11.095], [3.793, 6.082, 8.229], [10.368, 9.344, 11.564], [9.318, 3.648, 9.746], [7.147, 0.965, 11.498], [3.939, 5.173, 5.116], [8.042, 10.459, 7.607], [7.034, 8.044, 7.484], [0.086, 0.824, 7.543], [4.993, 6.322, 7.186], [9.786, 8.22, 5.978], [7.77, 4.099, 6.6], [8.321, 8.911, 9.775], [9.235, 4.966, 8.819], [5.083, 0.526, 9.404], [6.305, 4.276, 5.942], [5.329, 0.082, 6.223], [9.246, 3.375, 11.342], [7.97, 1.132, 6.495], [10.423, 5.112, 7.727], [2.444, 8.581, 11.344], [2.765, 3.968, 20.994], [4.75, 3.695, 17.435], [6.617, 7.52, 24.862], [10.778, 7.478, 21.244], [5.467, 4.008, 21.241], [8.035, 3.975, 21.074], [5.356, 5.745, 19.354], [2.752, 0.583, 20.921], [9.379, 2.268, 23.099], [2.659, 9.265, 24.488], [5.246, 0.516, 23.388], [7.431, 7.326, 15.399], [10.493, 4.018, 23.388], [6.854, 5.789, 20.809], [6.658, 5.763, 22.906], [2.711, 5.424, 18.853], [7.187, 4.541, 16.533], [5.516, 7.544, 21.222], [9.059, 7.514, 24.914], [3.807, 0.516, 24.912], [4.13, 5.766, 23.1], [2.292, 4.034, 16.485], [1.366, 7.518, 24.86], [10.823, 5.847, 19.273], [6.617, 4.016, 24.863], [1.409, 9.264, 22.903], [3.807, 4.016, 24.916], [2.659, 5.766, 24.488], [9.058, 0.515, 24.912], [7.911, 9.265, 24.489], [8.305, 9.233, 19.271], [2.66, 2.264, 24.488], [10.744, 4.082, 21.211], [1.408, 5.766, 22.902], [8.261, 5.769, 19.333], [1.696, 9.241, 20.759], [2.83, 7.38, 20.838], [4.13, 2.267, 23.099], [9.381, 9.265, 23.099], [9.379, 5.767, 23.098], [9.406, 7.533, 19.603], [9.418, 5.822, 14.882], [10.28, 4.246, 17.529], [10.518, 2.234, 19.417], [9.058, 4.017, 24.915], [6.657, 2.258, 22.906], [4.334, 7.623, 19.457], [1.407, 2.257, 22.904], [3.257, 2.254, 16.785], [5.552, 0.538, 21.247], [7.91, 2.264, 24.49], [6.898, 9.326, 20.773], [4.201, 4.003, 19.556], [1.643, 5.745, 20.824], [1.584, 2.227, 20.736], [9.477, 4.116, 19.559], [5.244, 4.017, 23.392], [6.858, 2.32, 20.835], [3.807, 7.516, 24.913], [6.658, 9.264, 22.905], [10.066, 0.932, 14.586], [10.496, 0.517, 23.387], [7.91, 5.766, 24.49], [4.13, 9.266, 23.098], [1.367, 4.018, 24.858], [5.245, 7.518, 23.389], [6.617, 0.517, 24.861], [1.366, 0.516, 24.86], [8.063, 0.716, 20.714], [9.615, 10.835, 19.448], [10.768, 0.43, 21.212], [10.496, 7.517, 23.386], [4.248, 0.443, 19.551], [10.817, 9.192, 19.303], [1.584, 1.317, 16.246], [2.902, 2.361, 18.913], [3.45, 9.238, 16.666], [6.621, 1.856, 16.54], [7.067, 3.159, 14.248], [1.108, 6.538, 16.503], [5.53, 2.323, 19.279], [9.264, 7.348, 17.492], [6.576, 3.231, 17.523], [4.405, 1.977, 15.065], [4.085, 7.706, 17.353], [7.907, 2.887, 18.786], [4.036, 10.881, 17.374], [9.131, 7.365, 15.747], [9.937, 8.903, 15.208], [9.634, 0.46, 17.312], [10.69, 10.647, 15.927], [6.046, 1.694, 14.302], [6.868, 10.782, 14.688], [4.042, 9.298, 15.096], [6.151, 5.844, 13.223], [8.003, 7.535, 21.083], [7.45, 5.212, 14.512], [1.308, 5.167, 17.475], [5.551, 9.251, 19.306], [3.034, 9.257, 19.202], [1.668, 9.287, 16.454]]}, "run_times": ["melt and quench of 2 cells with the learned potential PET-MAD, 64 runs (173 atoms): 3,276 to 6,754 s each on 4 vCPUs (AMD EPYC).", "r²SCAN relaxation, 128 runs (173 atoms): 110 to 1,056 s each on 16 vCPUs (AMD EPYC, Intel Xeon).", "HSE06 single point, 4 runs (173 atoms): 512 to 878 s each on 16 vCPUs (AMD EPYC, Intel Xeon)."]}